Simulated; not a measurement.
{"formula": "In3AlAs4", "space_group": "P-43m", "property": "a dopant's or impurity's charge states, levels and formation energy", "of": {"defect": "Fe on Al's site"}, "series": ["Guests on Al's site in In3AlAs4 (P-43m)", "Fe on Al's site in different crystals"], "results": {"r²SCAN+rVV10": {"method": {"name": "r²SCAN+rVV10 supercell at one k-point, searched from several starting structures in PBEsol, corrected for its size, and set against HSE06's band edges, with the energies of the states that are stable or nearly so from a larger supercell of 96 atoms at four k-points", "program": "VASP 6.6.1 for the supercells and the alignment of the band edges, and our DFT code for the host's permittivities, gap in HSE06 and competing phases, with our own scripts for the search, the relaxations and the size correction", "known_error": "As it's run here, against 45 measured levels of 3d metals on a site (19 in Si or Ge), this method was 0.21 eV off on average, or 17% of the gap (101% at worst), and mostly too high, where guessing mid-gap is 24% off. Any that it didn't find in the gap (8) count as at its edge. That missed our pass mark, since it often mistook the change from one guest to another. As it's run here, 30 levels of 3d metals were 0.19 eV from measured ones on average, or 22% of their mean depth, and mostly too high. Any that it didn't find in the gap (1) count as at its edge. The tests of the method as it's run here weren't blind: the calculation, and our rules for which values count, were refined after results on those cases had been seen, though nothing was fitted to them. With earlier builds and no larger supercell, a blind test passed our mark on 28 levels of Ti to Cu, nearly all in tetrahedral semiconductors, whose depths were 0.18 eV from measured ones on average (21% of the mean depth), though both in gaps of over 3.5 eV were 0.8 eV too high. Formation energies were checked only for 8 interstitial 3d metals in Si, and were 0.43 eV (16%) from measured ones on average, and mostly too low.", "formation_energies": "They are VASP's, all raised by 0.01 eV, which is our DFT code's difference from it on single points at a charge of 0, each with its own elements. That is because VASP's PAW files here are lighter."}, "values": {"host_band_gap_in_HSE06_eV": 1.04, "stable_charges": [0, -1], "transition_levels": [{"charges": "0/-1", "above_valence_band_eV": 0.84, "below_conduction_band_eV": 0.2}], "formation_energy_with_fermi_level_at_valence_band_top_eV": {"+1": 1.2, "0": 0.96, "-1": 1.8, "-2": 3.52}, "formation_energy_with_fermi_level_in_mid_gap_eV": 0.96, "growth_for_these_energies": {"favours_the_defect": "most", "chemical_potentials_from_elements_at_0_K_eV": {"Fe": -0.02, "Al": -0.97}, "in_equilibrium_with": ["the phases into which the crystal would decompose, in its place", "solid Fe₁₄As from our own calculations", "solid FeAs₂ from the Materials Project", "solid AlAs from the Materials Project"]}, "unpaired_electrons": {"0": 5, "-1": 4}, "capture_of_a_carrier": {"check_of_the_relaxation_energy": {"method": "r²SCAN+rVV10 in VASP, on its own structures, corrected for each cell's size", "in_the_first_supercell_at_one_k_point_eV": 0.07, "in_96_atoms_with_four_k_points_eV": 0.07}, "charge_before": -1, "captures": "hole", "zero_phonon_line_eV": 0.84, "relaxation_energy_eV": 0.07, "mean_phonon_energy_meV": null, "huang_rhys_factor": null, "classical_barrier_to_nonradiative_capture_eV": null, "emission_peak_if_radiative_eV": 0.77, "emission_width_at_300_K_eV": 0.14}}, "bader_charges": {"method": "Bader's partition of r²SCAN+rVV10's density in our DFT code, on VASP's structures and spins, in units of e. They are usually much smaller than formal charges.", "by_the_cell's_charge": {"0": {"guest": 0.86, "atom_that_it_replaces": 2.08, "nearest_neighbours": [{"element": "As", "count": 4, "mean_charge": -0.85, "in_the_perfect_crystal": -1.15}]}, "−1": {"guest": 0.75, "atom_that_it_replaces": 2.08, "nearest_neighbours": [{"element": "As", "count": 4, "mean_charge": -0.86, "in_the_perfect_crystal": -1.15}]}}}, "second_code": {"method": "Our DFT code repeated the stable states in r²SCAN+rVV10 as single points on VASP's structures and spins, with its own PAW files and its own energies of the elements. It then searched each for a lower electronic state, with the spin free and the atoms held. The structures, the band edges, any change in a larger supercell and any hydrogen-like estimate are taken from the first calculation, so those aren't checked.", "levels_above_valence_band": {"(0/−1)": {"VASP_eV": 0.84, "dft_eV": 0.83, "difference_as_percent_of_the_gap": -0.9}}, "formation_energy_from_the_elements_in_mid_gap": {"VASP_eV": 1.9, "dft_eV": 1.91, "difference_as_percent": 0.4}, "search_by_charge": {"0": "It found no state more than 0.05 eV lower.", "−1": "It found no state more than 0.05 eV lower."}}}, "HSE06": {"method": {"name": "HSE06 supercell at one k-point, with the atoms relaxed from where r²SCAN+rVV10 left them after a search in PBEsol, and corrected for its size, with r²SCAN+rVV10's changes of energy in a larger supercell of 96 atoms at four k-points", "program": "Our DFT code, after the semilocal runs in VASP 6.6.1, with our own scripts for the search, the relaxations and the size correction", "known_error": "As it's run here, against 45 measured levels of 3d metals on a site (19 in Si or Ge), this method was 0.18 eV off on average, or 16% of the gap (101% at worst), where guessing mid-gap is 24% off. Any that it didn't find in the gap (7) count as at its edge. That missed our pass mark, since it often mistook the change from one guest to another. As it's run here, 30 levels of 3d metals were 0.18 eV from measured ones on average, or 21% of their mean depth. Any that it didn't find in the gap (5) count as at its edge. The tests of the method as it's run here weren't blind: the calculation, and our rules for which values count, were refined after results on those cases had been seen, though nothing was fitted to them."}, "values": {"host_band_gap_eV": 1.04, "stable_charges": [0, -1], "transition_levels": [{"charges": "0/-1", "above_valence_band_eV": 0.46, "below_conduction_band_eV": 0.58}], "capture_of_a_carrier": {"check_of_the_relaxation_energy": {"method": "r²SCAN+rVV10 in VASP, on its own structures, corrected for each cell's size", "in_the_first_supercell_at_one_k_point_eV": 0.09, "in_96_atoms_with_four_k_points_eV": 0.08}, "charge_before": 0, "captures": "electron", "zero_phonon_line_eV": 0.58, "relaxation_energy_eV": 0.12, "mean_phonon_energy_meV": null, "huang_rhys_factor": null, "classical_barrier_to_nonradiative_capture_eV": null, "emission_peak_if_radiative_eV": 0.46, "emission_width_at_300_K_eV": 0.18}}}, "DD-RSH-CAM": {"method": {"name": "DD-RSH-CAM supercell at one k-point, with the atoms relaxed from where r²SCAN+rVV10 left them after a search in PBEsol, and corrected for its size, with r²SCAN+rVV10's changes of energy in a larger supercell of 96 atoms at four k-points", "program": "Our DFT code, after the semilocal runs in VASP 6.6.1, with our own scripts for the search, the relaxations and the size correction", "known_error": "As it's run here, against 42 measured levels of 3d metals on a site (19 in Si or Ge), this method was 0.23 eV off on average, or 19% of the gap (89% at worst), where guessing mid-gap is 24% off. Any that it didn't find in the gap (7) count as at its edge. That missed our pass mark, since it often mistook the change from one guest to another. It gave no value for 3 more. As it's run here, 27 levels of 3d metals were 0.44 eV from measured ones on average, or 51% of their mean depth. We count that as a miss. Any that it didn't find in the gap (7) count as at its edge. It gave no value for 3 more, which may be the harder ones. The tests of the method as it's run here weren't blind: the calculation, and our rules for which values count, were refined after results on those cases had been seen, though nothing was fitted to them."}, "values": {"host_band_gap_eV": 1.15, "stable_charges": [0, -1], "transition_levels": [{"charges": "0/-1", "above_valence_band_eV": 0.43, "below_conduction_band_eV": 0.72}]}}}, "formation_energy_from_the_elements_in_mid_gap": {"about": "The guest comes from its element at 0 K, and any atom that it replaces returns to its own, so no compound limits their chemical potentials. The Fermi level is in the middle of HSE06's gap, and each method has its own lowest charge there. The elements have r²SCAN's structures and magnetic orders in each method, but for weak moments and moves worth under 0.05 eV, and any change that r²SCAN found in a larger supercell is added in each. Unless it's noted otherwise, the r²SCAN and rev-vdW-DF2 values are VASP's, shifted by our DFT code's difference from it on single points in r²SCAN. The HSE06 value comes from the same code and supercells as its levels, with no dispersion forces. The rev-vdW-DF2 value comes from single points in VASP on r²SCAN's structures and spins, at each charge within 0.5 eV of the lowest in r²SCAN. HSE06's and rev-vdW-DF2's formation energies haven't been checked against measurements. The charge in mid-gap is 0 in r²SCAN+rVV10, −1 in HSE06, 0 in rev-vdW-DF2. HSE06's value rests on elemental Fe, and a hybrid is poorly suited to a magnetic metal.", "r²SCAN+rVV10": {"program": "VASP, shifted towards our DFT code", "charge": 0, "energy_eV": 1.91}, "HSE06": {"program": "our DFT code", "charge": -1, "energy_eV": 1.49, "by_charge_with_fermi_level_at_valence_band_top_eV": {"0": 1.55, "−1": 2.0}}, "rev-vdW-DF2": {"program": "VASP, shifted towards our DFT code", "charge": 0, "energy_eV": 2.06}, "agreement": {"on_the_sign": "they agree", "spread_eV": 0.57, "spread_as_percent_of_the_mean_size": 31}}, "explaining_quantities": {"about": "These are for the first supercell, and the charges that came out stable, except those whose energy is only an estimate. Each functional relaxes from the last one's structure, and stops once it's predicted to gain under 8 meV more (16 in r²SCAN, after its first step), so distances may be a few hundredths of an Å off its own minimum, or still the last one's. One k-point can split bonds that should be equal, by as much as 6% for a soft centre in a narrow gap, and so a splitting of that size doesn't show a real distortion. A guest's move off its site may be false too. Orbitals are Kohn–Sham ones at the supercell's one k-point, which misses the band edges, and count from that functional's own valence-band top with no correction for the cell's charge, so they aren't transition levels. The nearest atoms needn't all be bonded.", "host_band_edges_on_r²SCAN+rVV10's_structure_with_the_mean_potentials_aligned": {"r²SCAN+rVV10": {"valence_band_top_eV": 0.0, "conduction_band_bottom_eV": 0.74}, "HSE06": {"valence_band_top_eV": -0.17, "conduction_band_bottom_eV": 0.87}}, "host_static_permittivity_in_r²SCAN_principal_values": [13.6, 13.6, 13.6], "r²SCAN+rVV10": {"moments_and_shares": "within VASP's atomic spheres", "nearest_atoms_of_the_replaced_atom_Å": {"As": [2.48, 2.48, 2.48, 2.48]}, "by_charge": {"0": {"nearest_atoms_Å": {"As": [2.42, 2.42, 2.43, 2.43]}, "guest_off_its_site_Å": 0.01, "largest_move_of_a_host_atom_Å": 0.05, "the_cell's_moment_μB": 5, "moment_on_the_guest_μB": 3.58, "highest_filled_orbital": {"eV": -0.32, "percent_on_the_guest": 9}, "lowest_empty_orbital": {"eV": 0.75, "percent_on_the_guest": 84}}, "-1": {"nearest_atoms_Å": {"As": [2.43, 2.43, 2.43, 2.43]}, "guest_off_its_site_Å": 0.0, "largest_move_of_a_host_atom_Å": 0.06, "the_cell's_moment_μB": 4, "moment_on_the_guest_μB": 3.28, "highest_filled_orbital": {"eV": 0.51, "percent_on_the_guest": 85}, "lowest_empty_orbital": {"eV": 1.31, "percent_on_the_guest": 85}}}}, "HSE06": {"moments_and_shares": "Hirshfeld's and Voronoi's, in our DFT code", "nearest_atoms_of_the_replaced_atom_Å": {"As": [2.48, 2.48, 2.48, 2.48]}, "by_charge": {"0": {"nearest_atoms_Å": {"As": [2.45, 2.46, 2.46, 2.46]}, "guest_off_its_site_Å": 0.0, "largest_move_of_a_host_atom_Å": 0.02, "the_cell's_moment_μB": 5, "moment_on_the_guest_μB": 3.87, "highest_filled_orbital": {"eV": -0.42, "percent_on_the_guest": 3}, "lowest_empty_orbital": {"eV": 1.34, "percent_on_the_guest": 55}}, "-1": {"nearest_atoms_Å": {"As": [2.48, 2.48, 2.48, 2.48]}, "guest_off_its_site_Å": 0.0, "largest_move_of_a_host_atom_Å": 0.04, "the_cell's_moment_μB": 4, "moment_on_the_guest_μB": 3.56, "highest_filled_orbital": {"eV": -0.29, "percent_on_the_guest": 6}, "lowest_empty_orbital": {"eV": 2.37, "percent_on_the_guest": 28}}}}, "DD-RSH-CAM": {"moments_and_shares": "Hirshfeld's and Voronoi's, in our DFT code", "nearest_atoms_of_the_replaced_atom_Å": {"As": [2.48, 2.48, 2.48, 2.48]}, "by_charge": {"0": {"nearest_atoms_Å": {"As": [2.48, 2.48, 2.49, 2.49]}, "guest_off_its_site_Å": 0.0, "largest_move_of_a_host_atom_Å": 0.01, "the_cell's_moment_μB": 5, "moment_on_the_guest_μB": 4.27, "highest_filled_orbital": {"eV": -0.46, "percent_on_the_guest": 2}, "lowest_empty_orbital": {"eV": 1.83, "percent_on_the_guest": 54}}, "-1": {"nearest_atoms_Å": {"As": [2.53, 2.53, 2.53, 2.53]}, "guest_off_its_site_Å": 0.0, "largest_move_of_a_host_atom_Å": 0.06, "the_cell's_moment_μB": 4, "moment_on_the_guest_μB": 3.78, "highest_filled_orbital": {"eV": -0.34, "percent_on_the_guest": 4}, "lowest_empty_orbital": {"eV": 2.52, "percent_on_the_guest": 2}}}}}, "structure": {"host": {"relaxed_in": "r²SCAN+rVV10", "relaxed_by": "our DFT code", "cell": {"a": 5.973}, "sites": [["In", "3c", 0, 0.5, 0.5], ["Al", "1a", 0, 0, 0], ["As", "4e", 0.2392, 0.2392, 0.2392]], "starting_structure": "an ordered model of a disordered alloy, made by putting other elements into a structure from the Materials Project or the Crystallography Open Database and relaxing it with the learned potential PET-OMat"}, "defect_in_r²SCAN+rVV10": {"supercell_vectors_Å": [[-5.973, -5.973, 5.973], [-5.973, 5.973, 5.973], [-5.973, 0.0, -11.945]], "the_16_nearest_atoms_from_the_guest_by_charge_Å": {"0": [["As", 1.4, -1.4, -1.4], ["As", -1.4, -1.41, 1.4], ["As", -1.4, 1.4, -1.41], ["As", 1.41, 1.41, 1.4], ["In", -2.98, -0.02, 2.98], ["In", 0.01, 2.98, 2.98], ["In", -2.98, 2.98, -0.01], ["In", 2.98, 0.01, 2.98], ["In", 0.0, -2.98, 2.98], ["In", -2.98, 0.01, -2.98], ["In", -2.98, -2.99, 0.01], ["In", 2.99, 2.98, 0.0], ["In", 2.98, -2.98, -0.02], ["In", 0.0, 2.98, -2.98], ["In", 0.01, -2.98, -2.99], ["In", 2.98, -0.02, -2.99]], "-1": [["As", 1.39, -1.42, -1.39], ["As", -1.39, 1.4, -1.41], ["As", 1.4, 1.4, 1.4], ["As", -1.39, -1.42, 1.39], ["In", -2.96, -0.04, 2.96], ["In", 2.97, 0.02, 2.96], ["In", -2.96, 0.02, -2.97], ["In", -2.97, 2.97, -0.03], ["In", 0.03, 2.97, 2.96], ["In", 2.97, -0.05, -2.97], ["In", 2.98, 2.97, 0.02], ["In", -0.02, 2.97, -2.98], ["In", -0.03, -2.99, 2.97], ["In", 0.04, -2.99, -2.98], ["In", -2.97, -3.0, 0.03], ["In", 2.98, -3.0, -0.05]]}}}, "notes": {"on all the methods": ["Charges from +3 to −3 were calculated, in a supercell of 48 atoms whose images lie 10.3 Å apart. There, at one mean-value k-point, away from Γ, VASP relaxed 45 defect structures with PBEsol, and then, with r²SCAN+rVV10, the best at each charge that the defect held. A relaxation stops, often at its first step in the second functional, once it is predicted to gain under 4 meV more in the first or 8 meV in the second (16 after its first step), and that gain is counted. One that runs out of steps may have up to 50 meV left. The size correction (after Kumagai and Oba) uses a static permittivity of 13.6. Of the structures in PBEsol, 12 began from random distortions, at charges of +1, 0 and −1. Where PBEsol left other forms near the best there, the lowest few were relaxed in r²SCAN+rVV10 too. That stage found no clearly lower state that is counted.", "Only the nearest neighbours are listed, so longer bonds may be left out.", "Every value leaves out spin–orbit coupling, which in r²SCAN+rVV10 narrows the host's gap by 0.10 eV (14%).", "The host was relaxed with its symmetry kept. On a coarser k-mesh that both codes took, VASP's gap with the supercell's PAW files differs from our DFT code's in HSE06 by −0.013 eV (−1.3%), and in DD-RSH-CAM by −0.074 eV (−6.4%). The conduction-band bottom is set by our DFT code's gap, so depths below it from VASP's cells would change by as much against VASP's own.", "DD-RSH-CAM's share of exact exchange comes from the electronic permittivity in r²SCAN, and wasn't made self-consistent. Fitted to the screening in the random-phase approximation on r²SCAN's bands, its inverse range is 1.17 Å⁻¹.", "The search can still miss a lower structure. In 91 settled defects of a random sample, twelve further random starting structures at each charge that they held lowered the least energy at some Fermi level by over 0.1 eV in 11, in r²SCAN's first supercell. The median of those falls was 0.4 eV (17% of the gap), and the largest 1.9 eV. Counting unstable charges too, 27 of 424 states fell by over 0.1 eV. This record's values include no such further random structures.", "To scale any error here, 0.1 eV is 9.6% of this crystal's gap in HSE06. The tests and other runs of ours that the methods' notes cite mostly used earlier builds of the programs."], "on r²SCAN+rVV10": ["Aligned by the mean electrostatic potential, HSE06's valence-band top lies 0.17 eV below r²SCAN+rVV10's, and its conduction-band bottom 0.13 eV above r²SCAN+rVV10's, whose gap is 0.74 eV with the supercell's settings. Unless it is said below, a deep level stays put while those edges move, so its depth changes by that edge's shift.", "With r²SCAN+rVV10, VASP also relaxed the states that are stable or nearly so in a larger supercell, of 96 atoms whose images lie 14.6 Å apart, and corrected them likewise. That changed their energies by −0.09 eV at 0 and −0.03 eV at −1. In that cell they and the perfect crystal were last relaxed with four k-points in place of one, which by itself changed their energies by up to 0.01 eV. One more state was run in that cell, but at a charge of +1, a carrier that was held in the first cell didn't stay localised there by our test, which can be too strict, so its energy is less sure. The results include those changes, while the structures and the relaxation that follows a capture are the first cell's. Any other charge takes the change of the nearest one that was repeated. Counting from the valence-band top, the first cell alone gave (0/−1) at 0.78 eV.", "No positive state was found to be stable in the gap (though the crossing (+1/0) lies only 0.24 eV inside the valence band).", "At a charge of −1, with four unpaired electrons and 92% of the atoms' spin on one Fe, it has 4 As at 2.43 Å, where Al had 4 As at 2.47 Å. At a charge of 0, with five unpaired electrons and 84% of the atoms' spin on one Fe, it has 4 As at 2.43 Å, where Al had 4 As at 2.47 Å.", "These energies put the crystal 8 meV per atom above its competing phases of other formulas, which is within the functional's error, so it is taken as level with them, which narrows the chemical potentials' range or fixes them.", "At a charge of −1 the defect can capture a hole from the valence-band top, which frees 0.84 eV. The atoms then move, by 1.2 amu^½ Å in mass-weighted distance, and give 0.07 eV to phonons, so the emission peaks at 0.77 eV. Of that relaxation, 0.03 eV is the correction for the cell's size, mostly for the ions' polarisation beyond it. The motion and its forces are only those within the cell. They relax too little within the cell for the phonons' energy to be told from noise, but by a classical estimate the band is 0.14 eV wide at half its height at 300 K. As it came, that energy is 20 meV, for a Huang–Rhys factor of 3.3, which is only for information. The two states' parabolas cross 2.3 eV up, which is the classical barrier to capture without light. Any error in HSE06's gap passes into these energies. This isn't the light of a transition within Fe's own d or f shells, which wasn't calculated. With so little relaxation the barrier can't be told from noise either. In our tests of an earlier version of this method in GaN, emission peaks were 0.15 to 0.9 eV too low, or 4 to 26% of its gap.", "Where Fe has a partly filled d or f shell, its levels are less sure, since r²SCAN misplaces such a shell.", "With the Fermi level at the valence-band top, the formation energy is 2.36 eV at a charge of +3 and 6.13 eV at −3. By these runs those charges are never stable, and in a larger cell the defect may not keep them.", "At a charge of +2, where it isn't stable, the last carriers may be the band's own, which only so small a cell holds near the defect.", "The chemical potentials rest on energies at 0 K in r²SCAN+rVV10, by our DFT code, of the elements, the host and any competing phases, each relaxed within its symmetry and searched for lower magnetic states in small cells. Those phases were picked from lists of known and predicted crystals by earlier calculations and learned potentials' estimates, so one may have been missed. Unmeasured cells that seem to be only the host with a little of the guest weren't counted.", "The potentials depend on a compound of which our lists have no measured structure. If it isn't really so stable, the defect would usually cost less."], "on HSE06": ["Our DFT code then relaxed the perfect cell and seven of the defect's structures in HSE06, on the same lattice but without dispersion forces. The perfect cell's atoms hardly moved. The valence-band top and the gap of 1.04 eV are HSE06's by our DFT code for the crystal's own cell, whose atoms were relaxed likewise, but on a k-mesh and with its symmetry kept. That hardly changed the gap.", "At each structure's end our DFT code searched for a lower electronic state, with the net spin free. The atoms were held in that search, so it can miss a state that is lower only once they have moved. For the states that count it found none more than 0.03 eV lower.", "With r²SCAN+rVV10, VASP also relaxed the states that are stable or nearly so in a larger supercell, of 96 atoms whose images lie 14.6 Å apart, and corrected them likewise. That changed their energies by −0.09 eV at 0 and −0.03 eV at −1. In that cell they and the perfect crystal were last relaxed with four k-points in place of one, which by itself changed their energies by up to 0.01 eV. One more state was run in that cell, but at a charge of +1, a carrier that was held in the first cell didn't stay localised there by our test, which can be too strict, so its energy is less sure. HSE06 wasn't run in that cell, and its energies at those charges are given the same changes. Any other charge takes the change of the nearest one that was repeated.", "As the Fermi level rises through the gap, the defect's charge goes from 0 to −1. (0/−1) lies 0.46 eV above the valence-band top and 0.58 eV below the conduction-band bottom. No positive state was found to be stable in the gap (though the crossing (+1/0) lies only 0.44 eV inside the valence band).", "Counting from the valence-band top, the study from r²SCAN+rVV10's energies, in the same gap, has (0/−1) at 0.84 eV.", "At a charge of −1, with four unpaired electrons and 89% of the atoms' spin on one Fe, it has 4 As at 2.48 Å, where Al had 4 As at 2.47 Å. At a charge of 0, with five unpaired electrons and 77% of the atoms' spin on one Fe, it has 4 As at 2.46 Å, where Al had 4 As at 2.47 Å.", "In HSE06 some of the charge is in a band at a charge of +2 and −3, so those are left out.", "The defect's own relaxation in HSE06 gained 0.08 eV at +3, 0.07 eV at +1, 0.03 eV at 0, 0.08 eV at −1 and 0.07 eV at −2.", "At a charge of 0 the defect can capture an electron from the conduction-band bottom, which frees 0.58 eV. The atoms then move, by 1.4 amu^½ Å in mass-weighted distance, and give 0.12 eV to phonons, so the emission peaks at 0.46 eV. Of that relaxation, 0.04 eV is the correction for the cell's size, mostly for the ions' polarisation beyond it. The motion and its forces are only those within the cell. They relax too little within the cell for the phonons' energy to be told from noise, but by a classical estimate the band is 0.18 eV wide at half its height at 300 K. As it came, that energy is 24 meV, for a Huang–Rhys factor of 4.8, which is only for information. The two states' parabolas cross 0.46 eV up, which is the classical barrier to capture without light. Any error in HSE06's gap passes into these energies. This isn't the light of a transition within Fe's own d or f shells, which wasn't calculated. With so little relaxation the barrier can't be told from noise either. This hybrid's light, as it's calculated here, wasn't checked against measurement.", "Where Fe has a partly filled d or f shell, its levels are less sure, since its starting structures and spins come from semilocal functionals, and a hybrid too can misplace such a shell."], "on DD-RSH-CAM": ["Our DFT code then relaxed the perfect cell and seven of the defect's structures in DD-RSH-CAM, on the same lattice but without dispersion forces. The perfect cell's atoms hardly moved. The valence-band top and the gap of 1.15 eV are DD-RSH-CAM's by our DFT code for the crystal's own cell, whose atoms were relaxed likewise, but on a k-mesh and with its symmetry kept. That hardly changed the gap. DD-RSH-CAM's share of exact exchange falls from 100% at short range to 9% at long range, which is the inverse of the crystal's electronic permittivity, and is half way between at 0.4 Å.", "At each structure's end our DFT code searched for a lower electronic state, with the net spin free. The atoms were held in that search, so it can miss a state that is lower only once they have moved. For the states that count it found none more than 0.03 eV lower.", "With r²SCAN+rVV10, VASP also relaxed the states that are stable or nearly so in a larger supercell, of 96 atoms whose images lie 14.6 Å apart, and corrected them likewise. That changed their energies by −0.09 eV at 0 and −0.03 eV at −1. In that cell they and the perfect crystal were last relaxed with four k-points in place of one, which by itself changed their energies by up to 0.01 eV. One more state was run in that cell, but at a charge of +1, a carrier that was held in the first cell didn't stay localised there by our test, which can be too strict, so its energy is less sure. DD-RSH-CAM wasn't run in that cell, and its energies at those charges are given the same changes. Any other charge takes the change of the nearest one that was repeated.", "As the Fermi level rises through the gap, the defect's charge goes from 0 to −1. (0/−1) lies 0.43 eV above the valence-band top and 0.72 eV below the conduction-band bottom. No positive state was found to be stable in the gap.", "Counting from the valence-band top, the study from r²SCAN+rVV10's energies, in HSE06's gap of 1.0 eV, has (0/−1) at 0.84 eV. That puts (0/−1) 0.20 eV below HSE06's conduction-band bottom.", "At a charge of −1, with four unpaired electrons and 95% of the atoms' spin on one Fe, it has 4 As at 2.53 Å, where Al had 4 As at 2.47 Å. At a charge of 0, with five unpaired electrons and 85% of the atoms' spin on one Fe, it has 4 As at 2.48 Å, where Al had 4 As at 2.47 Å.", "In DD-RSH-CAM some of the charge is in a band at a charge of +3, +2, +1, −2 and −3, so those are left out.", "The defect's own relaxation in DD-RSH-CAM gained 0.08 eV at 0 and 0.20 eV at −1.", "At a charge of 0 the defect can capture an electron from the conduction-band bottom, which frees 0.72 eV. The atoms then move, by 1.8 amu^½ Å in mass-weighted distance, and give 0.15 eV to phonons, so the emission peaks at 0.57 eV. Of that relaxation, 0.04 eV is the correction for the cell's size, mostly for the ions' polarisation beyond it. The motion and its forces are only those within the cell. By the forces that set off that motion, the phonons' mean energy is 24 meV, and so the Huang–Rhys factor is 6.1. That makes the band 0.14 eV wide at half its height in the cold, and 0.21 eV at 300 K. The two states' parabolas cross 0.55 eV up, which is the classical barrier to capture without light. Any error in DD-RSH-CAM's gap passes into these energies. Stiff modes rule the phonons' mean energy, so the Huang–Rhys factor is a lower bound. This isn't the light of a transition within Fe's own d or f shells, which wasn't calculated. This hybrid's light, as it's calculated here, wasn't checked against measurement.", "Where Fe has a partly filled d or f shell, its levels are less sure, since its starting structures and spins come from semilocal functionals, and a hybrid too can misplace such a shell."]}, "run_times": ["HSE06 single point, with a search for lower states, in our DFT code, 2 runs (48 atoms): 263 to 860 s each on 8 vCPUs (AMD EPYC, Intel Xeon).", "HSE06 relaxation, with a search for lower states, in our DFT code, 8 runs (48 atoms): 142 to 2,668 s each on 8 vCPUs (AMD EPYC, Intel Xeon).", "HSE06 band edges of the host in our DFT code, 2 runs (8 atoms): 15 to 27 s each on 16 vCPUs (Intel Xeon).", "HSE06 relaxation of the host's own cell in our DFT code (8 atoms): 22 s on 8 vCPUs (Intel Xeon).", "DD-RSH-CAM single point, with a search for lower states, in our DFT code, 2 runs (48 atoms): 393 to 3,793 s each on 8 vCPUs (Intel Xeon).", "DD-RSH-CAM relaxation, with a search for lower states, in our DFT code, 8 runs (48 atoms): 282 to 9,092 s each on 8 vCPUs (AMD EPYC, Intel Xeon).", "DD-RSH-CAM band edges of the host in our DFT code, 2 runs (8 atoms): 15 to 18 s each on 16 vCPUs (AMD EPYC).", "DD-RSH-CAM relaxation of the host's own cell in our DFT code (8 atoms): 57 s on 8 vCPUs (Intel Xeon).", "HSE06 single point of a reference in our DFT code, 2 runs (1 atoms): 7 to 43 s each on 8 vCPUs (AMD EPYC).", "r²SCAN+rVV10 single point, with a search for lower states, in our DFT code, 3 runs (48 atoms): 138 to 374 s each on 8 vCPUs (Intel Xeon).", "r²SCAN+rVV10 single point of a reference in our DFT code, 2 runs (1 atoms): 3 to 4 s each on 8 vCPUs (AMD EPYC)."]}